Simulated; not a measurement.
{"formula": "RhTeAt", "space_group": "C2/m", "property": "refractive index and optical absorption", "method": {"name": "r²SCAN+rVV10 by independent particles, moved to HSE06's gap, without excitons, local fields, phonons or spin–orbit coupling", "program": "dft", "known_error": "In our test on PbTe, whose gap spin–orbit coupling nearly closes, this method falsely made it a solar cell of 28% efficiency."}, "notes": ["Local fields would lower the index and the absorption most for light polarised perpendicular to its layers. In our tests on four layered semiconductors, that index less the one within the layers was 0.2 to 0.6 too high, so a large birefringence may be half the real one, and a small one many times too small or of the wrong sign. If p, d or f levels of Te and At form a band edge, spin–orbit coupling mixes them, which can shrink the spread between polarisations.", "The onsets share the error of HSE06's gap. In our tests on 13 compounds of Ru, Rh or Os without moments, to which it gave under 2.3 eV, HSE06's gap was always wider than the measured one, by 0.35 eV on average.", "Coordinates of k are in the reciprocal axes of the conventional cell.", "The remaining notes are on the crystal's structure and ground state.", "Nearly all the compounds of At from which the hull is built are copies of like elements' compounds, so a missing competing phase is likelier than usual.", "Spin–orbit coupling, left out unless a result names it, is strong in At. In our r²SCAN tests it raised four astatides' formation energies by 0.2 eV per At atom, lowered KAtF₄'s by as much, and narrowed the astatides' gaps by up to 0.9 eV.", "With spin–orbit coupling a gap in r²SCAN+rVV10 is usually too narrow, so it needn't be nearer the real one than the gap without."], "caution": "Some of these results are doubtful; see the notes after them.", "values": {"refractive_index_at_long_wavelengths": 4.08, "electronic_permittivity": 16.7, "refractive_index_at_589_nm": 3.63, "refractive_index_at_589_nm_by_polarisation": {"at 4° from a": 3.0, "along b": 4.06, "nearly perpendicular to the ab plane": 3.8}, "birefringence_at_long_wavelengths": 0.607, "birefringence_at_589_nm": 1.063, "abbe_number": null, "onset_of_direct_absorption_at_1_per_μm_eV": 0.84, "onset_above_band_gap_eV": 0.37, "onset_of_direct_absorption_at_10_per_μm_eV": 1.3, "direct_absorption_at_589_nm_per_μm": 49, "efficiency_of_an_ideal_solar_cell_0.5_μm_thick_by_direct_absorption_percent": 10.3}, "structure": {"cell": {"a": 14.383, "b": 3.924, "c": 7.051, "beta": 118.79}, "sites": [["Rh", "4i", 0.2495, 0, 0.2387], ["Te", "4i", 0.1473, 0, 0.8196], ["At", "4i", 0.3782, 0, 0.7012]], "relaxed_in": "r²SCAN+rVV10", "starting_structure": "a guess, made by putting other elements into another crystal's structure, with its cell estimated from like compounds, by learned potentials and a fit to DFT's volumes"}, "ground_state": {"method": "r²SCAN+rVV10", "program": "dft", "energy_above_hull_meV_per_atom": 6, "magnetic_order": "none"}, "notes_on_the_results": {"notes": ["Spin–orbit coupling takes much of HSE06's gap, so this spectrum, which lacks it, may be far from the real one.", "Every transition is moved up by 0.36 eV, which makes the least direct gap 0.79 eV, as in HSE06. The band gap in HSE06 is 0.47 eV, and without phonons nothing is absorbed between the two.", "The transition across r²SCAN+rVV10's least direct gap, at the zone-boundary point k = (0, 0, 0.5), is allowed: its Kane energy 2|p|²/m is 1.21 eV, as a mean over polarisations. That is summed over the 2 transitions within about 0.03 eV of the lowest.", "Some polarisation reaches 1 per μm at 0.80 eV, and at 0.95 eV all of them do, a spread of 0.14 eV. The first polarisation lies at 28° from c and the last along b, 90° apart.", "Up to 8 eV, the mean ε₂, smoothed by 0.1 eV, has peaks of 20 at 1.8 eV and 6.9 at 6.0 eV.", "Light of 589 nm lies above the direct gap, so the index there is the real part of a complex one, which we haven't tested and which can change fast with the wavelength. The mean index doesn't rise from 656 nm to 486, where it is 4.29 and 3.40, so it has no Abbe number.", "Sunlight (AM1.5G) offers 66.8 mA/cm² above the band gap of 0.47 eV, of which a film 500 nm thick on a mirror, with no reflection at its front, absorbs 53.0 by direct transitions. With only the radiative loss of a perfect absorber with that gap, a film's efficiency would be 10.3%.", "Spin–orbit coupling, which is left out, leaves little or no band gap, and may move the onsets too. A solar cell's efficiency could be far from this one.", "The remaining notes are on the crystal's structure and ground state.", "In r²SCAN+rVV10, a gap as narrow as this crystal's is often half the real one, or less.", "Spin–orbit coupling takes the ground state's density of states at the Fermi level from 0.00 to 0.15 per eV per atom."]}, "run_times": {"this_property": ["HSE06 single point with band energies, 2 runs (6 atoms, 108 k-points): 28 s (bands at 7 k-points) and 36 s (bands at 5 k-points) on 16 vCPUs (AMD EPYC).", "HSE06 single point (6 atoms, 108 k-points): 32 s on 16 vCPUs (Intel Xeon).", "r²SCAN+rVV10 single point with independent-particle optics, 2 runs (6 atoms, 200 k-points): 48 s (1 k-point for the optics, 19 empty bands) and 20 min (42 empty bands, k·p interpolation between the k-points) on 4 vCPUs (Intel Xeon).", "Together these used 1.8 vCPU-hours."]}}